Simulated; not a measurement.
{"material": "NiAl(110) on BeO(10−10) (wurtzite structure)", "family": "metal films on oxides and halides", "design": {"metal": "NiAl(110)", "substrate": "BeO(10-10)"}, "interface": "NiAl(110) on BeO(10−10) (wurtzite structure)", "metal_structure": "caesium chloride", "model": "A clean film on a clean face, at 0 K. It is strained to a common cell with at least six of its atoms to a layer, and never to a smaller one or a multiple of that, even where the two lattices match, so it usually meets the face at many different sites. The work of adhesion is the work to part them, or twice the metal's surface energy if that is less. The contact angle follows from it by the Young–Dupré equation.", "method": "r²SCAN+rVV10 with PAW at 450 eV, in the DFT code. The learned potential PET-MAD searched for the face's reconstruction and the film's placing, and DFT relaxed the lowest that it found, with the ceramic's lower half held and the film's outer layers rigid. There is no dipole correction. Each material's crystal and surface energy, and an insulator's band edges, were calculated once beforehand, and aren't among this design's timed runs.", "check_against_measurements": {"summary": "The work of adhesion was compared with published wetting, mostly read at second hand (Harding 1970, Ogino 1973, Li 1992, Gladkikh 2015, and others). Nearly all is of liquid drops, whose works were divided by 0.78, the median ratio of the liquids' measured tensions to the calculated surface energies. On 46 pairs, changes were 0.73 J/m² off, against 0.84 for predicting none, but changes of substrate alone were no better than predicting none, and Fe, Co and Ni on silica came out about 1 J/m² too low. So the least change is supported only for a change of metal. A single contact angle, fitted to all pairs, does better, at 0.60. Pairs that reacted in the laboratory were left out, though some are allowed here, such as Ti on MgO. The angle was not scored, and the height and the barrier are unchecked. Three pairs that were found later, on Y₂O₃ and BaTiO₃, were missed by 0.4 to 0.6 J/m², and leave those figures nearly as they are. Only 16 of the listed crystals were compared, so the rest are unchecked, as are films of Sb, Bi and compounds.", "properties": {"work of adhesion": {"bar": "missed, with an error in a change of 0.73 J/m² where at most 0.45 was allowed, and 73% of signs right where 80% were needed", "least_change_taken_as_resolved": "0.8 J/m²"}}, "failed": {"a work of adhesion's change between two substrates": "an error in a change of 0.68 J/m², against a bar of 0.45 and 0.60 for predicting no change"}}, "warnings": ["The film is perfectly ordered, and none of its elements is let gather at a face. Its contact angle is only formal."], "work_of_adhesion_J_per_m2": 0.67, "work_to_part_J_per_m2": 0.67, "work_to_part_before_sides_relax_J_per_m2": 1.55, "work_to_part_by_PET_MAD_J_per_m2": 0.45, "given_back_as_sides_relax_J_per_m2": {"film": 0.29, "ceramic": 0.59}, "contact_angle_degrees": 132, "metal_surface_energy_J_per_m2": 2.0, "ceramic_surface_energy_mean_of_both_faces_J_per_m2": 1.71, "first_layer_above_highest_ceramic_atom_angstrom": 2.15, "first_layer_to_nearest_ceramic_atom": {"Al–Be": {"least_angstrom": 2.54, "mean_angstrom": 2.7, "film_atoms": 5, "film_atoms_near_the_least": 5, "near_means_within_angstrom": 0.35}, "Al–O": {"least_angstrom": 1.96, "mean_angstrom": 2.4, "film_atoms": 5, "film_atoms_near_the_least": 3, "near_means_within_angstrom": 0.35}, "Ni–Be": {"least_angstrom": 2.46, "mean_angstrom": 2.67, "film_atoms": 5, "film_atoms_near_the_least": 4, "near_means_within_angstrom": 0.35}, "Ni–O": {"least_angstrom": 2.27, "mean_angstrom": 2.73, "film_atoms": 5, "film_atoms_near_the_least": 2, "near_means_within_angstrom": 0.35}}, "in_the_top_angstrom_of_a_cell_of_the_bare_face": "2 O and 2 Be", "area_angstrom2": 58.6, "film_principal_strains": [0.0368, -0.0208], "angle_as_laid_between_film_shortest_in_plane_bond_and_face_shortest_repeat_degrees": 10.2, "k_mesh": [5, 2, 1], "electron_barrier_with_HSE06_edges_eV": 4.94, "ceramic_HSE06_gap_on_its_mesh_eV": 9.63, "barrier_range_over_the_middle_atoms_eV": 0.57, "barrier_definition": "The bulk's HSE06 conduction edge, lined up on the electrostatic potential at the slab's middle atoms, less the slab's r²SCAN+rVV10 Fermi level. The range is the span of those atoms' line-ups. That span is between single sites of a thin, relaxed slab, and isn't the mean's error. In 173 test designs the innermost atoms alone moved the mean by at most about 0.25 eV.", "bulk_HSE06_and_r2SCAN_edges_seconds_on_16_CPUs": 11, "crystals": ["NiAl is indexed in Pm-3m, with a = 2.857 Å, as DFT relaxed it. It started from the Crystallography Open Database's entry 9008802, which PET-MAD relaxed first."], "structure_relaxed_by_PET_MAD": {"cell_angstrom": [[2.687, 4.362, 0.0], [-10.747, 4.362, 0.0], [0.0, 0.0, 26.945]], "elements": ["Be", "Be", "Be", "Be", "Be", "O", "O", "O", "O", "O", "Be", "Be", "Be", "Be", "Be", "O", "O", "O", "O", "O", "Be", "Be", "Be", "Be", "Be", "O", "O", "O", "O", "O", "Be", "Be", "Be", "Be", "Be", "O", "O", "O", "O", "O", "Be", "Be", "Be", "Be", "Be", "O", "O", "O", "O", "O", "Be", "Be", "Be", "Be", "Be", "O", "O", "O", "O", "O", "Be", "Be", "Be", "Be", "Be", "O", "O", "O", "O", "O", "Be", "Be", "Be", "Be", "Be", "O", "O", "O", "O", "O", "Al", "Al", "Al", "Al", "Al", "Ni", "Ni", "Ni", "Ni", "Ni", "Al", "Al", "Al", "Al", "Al", "Ni", "Ni", "Ni", "Ni", "Ni", "Al", "Al", "Al", "Al", "Al", "Ni", "Ni", "Ni", "Ni", "Ni", "Al", "Al", "Al", "Al", "Al", "Ni", "Ni", "Ni", "Ni", "Ni"], "positions_angstrom": [[-5.374, 3.52, 5.75], [-2.687, 3.52, 5.75], [-0.0, 3.52, 5.75], [-8.06, 3.52, 5.75], [-8.06, 7.883, 5.75], [-5.374, 6.415, 5.5], [-2.688, 6.415, 5.5], [-2.688, 2.053, 5.5], [-8.061, 6.415, 5.5], [-0.001, 2.053, 5.5], [-6.717, 5.857, 6.079], [-4.031, 5.857, 6.079], [-1.344, 5.857, 6.079], [-9.404, 5.857, 6.079], [-1.344, 1.495, 6.079], [-9.404, 4.211, 6.15], [-6.718, 4.211, 6.15], [-4.031, 4.211, 6.15], [1.342, 4.211, 6.15], [-1.344, 4.211, 6.15], [-6.717, 4.408, 7.84], [-4.03, 4.408, 7.84], [-1.344, 4.408, 7.84], [-9.404, 4.408, 7.84], [1.343, 4.408, 7.84], [-6.717, 6.016, 7.819], [-4.03, 6.016, 7.819], [-4.03, 1.653, 7.819], [-9.404, 6.016, 7.819], [-1.344, 1.653, 7.819], [-5.373, 6.549, 8.544], [-5.373, 2.186, 8.544], [-2.687, 2.186, 8.544], [-8.06, 6.549, 8.544], [-0.0, 2.186, 8.544], [-8.06, 3.834, 8.544], [-5.373, 3.834, 8.544], [-2.687, 3.834, 8.544], [-8.06, 8.196, 8.544], [-0.0, 3.834, 8.544], [-5.375, 4.375, 10.115], [-2.678, 4.382, 10.119], [0.004, 4.38, 10.122], [-8.073, 4.362, 10.116], [0.0, 0.007, 10.118], [-5.384, 6.002, 10.127], [-2.674, 6.017, 10.142], [-2.678, 1.654, 10.147], [-8.067, 5.993, 10.138], [-0.002, 1.644, 10.146], [-6.727, 6.533, 10.844], [-4.044, 6.553, 10.804], [-4.012, 2.226, 10.832], [1.344, 2.2, 10.829], [-1.337, 2.205, 10.856], [-9.415, 3.802, 10.869], [-6.717, 3.823, 10.848], [-4.024, 3.859, 10.884], [1.348, 3.833, 10.86], [-1.342, 3.838, 10.873], [-6.769, 3.652, 12.472], [-4.01, 3.704, 12.541], [-1.299, 3.713, 12.525], [-6.721, 7.99, 12.515], [1.337, 3.686, 12.507], [-6.737, 6.346, 12.552], [-4.069, 6.357, 12.467], [-4.002, 2.08, 12.516], [-9.4, 6.401, 12.501], [-1.318, 2.077, 12.577], [-5.382, 5.773, 13.217], [-2.693, 5.862, 13.009], [-2.674, 1.464, 13.208], [-8.111, 5.738, 13.142], [0.043, 1.458, 13.15], [-8.085, 4.183, 13.164], [-5.419, 4.141, 13.258], [-2.638, 4.326, 13.25], [-8.056, 8.592, 13.231], [0.031, 4.278, 13.177], [-4.217, 10.401, 15.519], [-8.048, 8.491, 15.17], [-9.158, 10.987, 15.492], [-13.081, 9.092, 15.228], [-2.994, 7.92, 15.142], [-4.478, 5.846, 15.506], [-5.49, 8.227, 15.358], [-6.698, 10.673, 15.443], [-10.579, 8.809, 15.356], [-11.595, 11.177, 15.499], [-5.105, 6.847, 17.459], [-6.152, 9.39, 17.389], [-9.963, 7.607, 17.388], [-11.015, 10.154, 17.45], [-12.088, 12.862, 17.336], [-3.722, 8.955, 17.387], [-7.545, 7.255, 17.433], [-8.582, 9.741, 17.429], [-9.7, 12.386, 17.387], [-13.43, 10.685, 17.356], [-4.302, 10.24, 19.425], [-8.063, 8.495, 19.425], [-9.138, 11.113, 19.425], [-12.899, 9.368, 19.425], [-3.227, 7.623, 19.425], [-4.57, 5.442, 19.425], [-5.645, 8.059, 19.425], [-6.72, 10.676, 19.425], [-10.481, 8.931, 19.425], [-11.556, 11.549, 19.425], [-5.108, 6.75, 21.445], [-6.182, 9.368, 21.445], [-9.944, 7.623, 21.445], [-11.018, 10.24, 21.445], [-12.093, 12.858, 21.445], [-3.764, 8.931, 21.445], [-7.526, 7.186, 21.445], [-8.6, 9.804, 21.445], [-9.675, 12.421, 21.445], [-13.436, 10.676, 21.445]]}, "structure_relaxed_by_DFT": {"cell_angstrom": [[2.687, 4.362, 0.0], [-10.747, 4.362, 0.0], [0.0, 0.0, 26.945]], "elements": ["Be", "Be", "Be", "Be", "Be", "O", "O", "O", "O", "O", "Be", "Be", "Be", "Be", "Be", "O", "O", "O", "O", "O", "Be", "Be", "Be", "Be", "Be", "O", "O", "O", "O", "O", "Be", "Be", "Be", "Be", "Be", "O", "O", "O", "O", "O", "Be", "Be", "Be", "Be", "Be", "O", "O", "O", "O", "O", "Be", "Be", "Be", "Be", "Be", "O", "O", "O", "O", "O", "Be", "Be", "Be", "Be", "Be", "O", "O", "O", "O", "O", "Be", "Be", "Be", "Be", "Be", "O", "O", "O", "O", "O", "Al", "Al", "Al", "Al", "Al", "Ni", "Ni", "Ni", "Ni", "Ni", "Al", "Al", "Al", "Al", "Al", "Ni", "Ni", "Ni", "Ni", "Ni", "Al", "Al", "Al", "Al", "Al", "Ni", "Ni", "Ni", "Ni", "Ni", "Al", "Al", "Al", "Al", "Al", "Ni", "Ni", "Ni", "Ni", "Ni"], "positions_angstrom": [[-5.374, 3.52, 5.75], [-2.687, 3.52, 5.75], [-0.0, 3.52, 5.75], [-8.06, 3.52, 5.75], [-8.06, 7.883, 5.75], [-5.374, 6.415, 5.5], [-2.688, 6.415, 5.5], [-2.688, 2.053, 5.5], [-8.061, 6.415, 5.5], [-0.001, 2.053, 5.5], [-6.717, 5.857, 6.079], [-4.031, 5.857, 6.079], [-1.344, 5.857, 6.079], [-9.404, 5.857, 6.079], [-1.344, 1.495, 6.079], [-9.404, 4.211, 6.15], [-6.718, 4.211, 6.15], [-4.031, 4.211, 6.15], [1.342, 4.211, 6.15], [-1.344, 4.211, 6.15], [-6.717, 4.408, 7.84], [-4.03, 4.408, 7.84], [-1.344, 4.408, 7.84], [-9.404, 4.408, 7.84], [1.343, 4.408, 7.84], [-6.717, 6.016, 7.819], [-4.03, 6.016, 7.819], [-4.03, 1.653, 7.819], [-9.404, 6.016, 7.819], [-1.344, 1.653, 7.819], [-5.373, 6.549, 8.544], [-5.373, 2.186, 8.544], [-2.687, 2.186, 8.544], [-8.06, 6.549, 8.544], [-0.0, 2.186, 8.544], [-8.06, 3.834, 8.544], [-5.373, 3.834, 8.544], [-2.687, 3.834, 8.544], [-8.06, 8.196, 8.544], [-0.0, 3.834, 8.544], [-5.373, 4.374, 10.126], [-2.679, 4.38, 10.129], [0.004, 4.378, 10.137], [-8.073, 4.362, 10.133], [0.0, 0.007, 10.13], [-5.384, 6.006, 10.12], [-2.676, 6.019, 10.133], [-2.681, 1.656, 10.136], [-8.067, 5.997, 10.131], [-0.002, 1.648, 10.135], [-6.727, 6.529, 10.857], [-4.044, 6.547, 10.817], [-4.013, 2.218, 10.841], [1.344, 2.195, 10.839], [-1.339, 2.196, 10.862], [-9.418, 3.807, 10.862], [-6.715, 3.826, 10.839], [-4.024, 3.861, 10.874], [1.35, 3.837, 10.853], [-1.345, 3.838, 10.86], [-6.761, 3.661, 12.48], [-4.015, 3.702, 12.552], [-1.304, 3.711, 12.527], [-6.722, 8.001, 12.528], [1.337, 3.689, 12.525], [-6.732, 6.352, 12.537], [-4.066, 6.36, 12.457], [-4.005, 2.073, 12.497], [-9.399, 6.399, 12.484], [-1.325, 2.066, 12.546], [-5.377, 5.79, 13.24], [-2.69, 5.854, 12.998], [-2.679, 1.461, 13.219], [-8.106, 5.742, 13.148], [0.038, 1.475, 13.16], [-8.081, 4.194, 13.125], [-5.413, 4.151, 13.239], [-2.646, 4.315, 13.227], [-8.058, 8.598, 13.233], [0.022, 4.278, 13.139], [-4.201, 10.413, 15.529], [-8.059, 8.484, 15.185], [-9.183, 10.962, 15.506], [-13.127, 9.038, 15.225], [-2.97, 7.947, 15.146], [-4.449, 5.899, 15.52], [-5.493, 8.258, 15.398], [-6.708, 10.666, 15.497], [-10.598, 8.772, 15.399], [-11.639, 11.104, 15.51], [-5.107, 6.844, 17.484], [-6.155, 9.382, 17.42], [-9.966, 7.605, 17.416], [-11.015, 10.145, 17.476], [-12.095, 12.855, 17.325], [-3.726, 8.947, 17.405], [-7.548, 7.252, 17.457], [-8.58, 9.741, 17.463], [-9.706, 12.387, 17.411], [-13.433, 10.676, 17.403], [-4.302, 10.237, 19.437], [-8.063, 8.492, 19.437], [-9.138, 11.11, 19.437], [-12.899, 9.365, 19.437], [-3.227, 7.62, 19.437], [-4.57, 5.438, 19.437], [-5.645, 8.056, 19.437], [-6.72, 10.673, 19.437], [-10.481, 8.928, 19.437], [-11.556, 11.546, 19.437], [-5.107, 6.747, 21.458], [-6.182, 9.365, 21.458], [-9.944, 7.62, 21.458], [-11.018, 10.237, 21.458], [-12.093, 12.855, 21.458], [-3.764, 8.928, 21.458], [-7.526, 7.184, 21.458], [-8.6, 9.801, 21.458], [-9.675, 12.418, 21.458], [-13.436, 10.673, 21.458]]}, "run_times": ["search of a film's placings with PET-MAD (120 atoms): 63 s on 16 vCPUs (AMD EPYC).", "r²SCAN+rVV10 relaxation of a slab, 5 runs (40 to 120 atoms): 42 to 206 s each on 16 vCPUs (AMD EPYC, Intel Xeon).", "r²SCAN+rVV10 levels of a slab (120 atoms): 29 s on 16 vCPUs (AMD EPYC)."]}